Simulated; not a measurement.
{"formula": "Ca2RhZn3", "space_group": "R-3m", "property": "surface energy and work function", "of": {"face": "(0 1 -1 2)", "terminations": ["2 Zn, with Ca at 0.93 Å beneath it as cut", "Ca, with RhZn at 0.98 Å beneath it as cut"]}, "method": {"name": "r²SCAN on a slab", "program": "dft", "known_error": "In our r²SCAN tests, work functions were 0.2 eV too low on average and up to 0.7 (37 faces of 16 crystals), and five elements' mean surface energies within 21% of measurement; compounds' are untested."}, "notes": ["The surface stress is rough: in our test on one face of a metal, it went from 0.8 to 1.9 N/m with the mesh and the thickness.", "The slab's two sides differ, so its energy and stress are their means, and any pair of numbers is in the order of the terminations.", "The slab is bare and stoichiometric. A learned potential (PET-OMat) chose its cut and starting positions, from which r²SCAN relaxed it, with its middle held. A reconstruction may have been missed, and no other thickness was tried."], "caution": "The crystal's structure or ground state is in some doubt; see the notes after the results.", "structure": {"cell": {"a": 5.382, "c": 13.322}, "sites": [["Ca", "6c", 0, 0, 0.3722], ["Rh", "3a", 0, 0, 0], ["Zn", "9d", 0.5, 0, 0.5]], "relaxed_in": "r²SCAN", "starting_structure": "a calculated one from the Alexandria database", "slab": {"atoms": 24, "thickness_A": 15.3, "surface_cell": {"a": 5.38, "b": 5.42, "gamma": 90.0}}}, "values": {"mean_surface_energy_J_per_m2": 0.97, "work_function_eV": [3.45, 2.57], "mean_tensile_surface_stress_averaged_over_directions_N_per_m": 1.2, "outer_atoms_move_out_from_slab_middle_A": [{"Zn": -0.26}, {"Ca": 0.19}]}, "ground_state": {"method": "r²SCAN", "program": "dft", "energy_above_hull_meV_per_atom": 25, "magnetic_order": "none"}, "notes_on_the_results": {"notes": ["The cut breaks 27.4 Ca–Zn (3.15 to 3.18 Å), 6.9 Ca–Ca (3.28 Å), 6.9 Ca–Rh (3.15 Å), 6.9 Rh–Zn (2.71 Å) and 6.9 Zn–Zn (2.69 Å) bonds per nm², for the two new faces together.", "Another cut of this face gives 0.91 J/m².", "The remaining notes are on the crystal's structure and ground state.", "The crystal lies 25 meV per atom above another structure of this formula, one built by analogy with a form of Ca₂RhAl₃, in space group P6_3/mmc."]}, "run_times": {"this_property": ["The learned potential PET-OMat, first guess at the structure, which DFT may not use (6 atoms): 8 s on 4 vCPUs (AMD EPYC).", "The learned potential PET-OMat, screening and relaxations of candidate slabs, 3 runs (at most 112 atoms): from 44 s (1 face) to 5.2 min (12 faces) on 16 vCPUs (AMD EPYC), summing to 6.8 min.", "r²SCAN relaxation in a fixed cell (24 atoms, 49 k-points, cell with vacuum, 4 steps): 1.7 min on 4 vCPUs (AMD EPYC 9R45).", "r²SCAN relaxation in a fixed cell (48 atoms, 28 k-points, cell with vacuum, 4 steps): 62 s on 16 vCPUs (AMD EPYC).", "r²SCAN relaxation in a fixed cell (48 atoms, 28 k-points, cell with vacuum, 5 steps): 5 s on one H100 GPU.", "r²SCAN single point, 3 runs (cell with vacuum): from 47 s (48 atoms, 55 k-points) to 67 s (48 atoms, 60 k-points) on 16 vCPUs (AMD EPYC), summing to 2.8 min.", "r²SCAN single point, 3 runs: from 35 s (6 atoms, 1,815 k-points) to 90 s (12 atoms, 900 k-points) on 4 vCPUs (AMD EPYC 9R45), summing to 3.2 min.", "r²SCAN relaxation in a fixed cell, 3 runs (cell with vacuum): from 29 s (24 atoms, 49 k-points, 4 steps) to 2.6 min (48 atoms, 28 k-points, 5 steps) on 16 vCPUs, summing to 3.8 min.", "r²SCAN single point, 4 runs: from 17 s (24 atoms, 121 k-points, cell with vacuum) to 2.2 min (48 atoms, 66 k-points, cell with vacuum) on 16 vCPUs, summing to 4.2 min.", "r²SCAN single point, 2 runs (6 atoms): 51 s (1,815 k-points) and 83 s (1,870 k-points) on 4 vCPUs (Intel Xeon).", "Together these used 5.5 vCPU-hours and 5 s of an H100.", "These runs were for 6 cuts of its faces together."]}}